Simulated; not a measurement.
{"formula": "ZnGaAlF6", "space_group": "P312", "property": "lattice thermal conductivity", "of": {"temperature_K": 300}, "method": {"name": "the phonons' Boltzmann equation with three-phonon, four-phonon and isotope scattering, and wave-like tunnelling between branches, on forces from r²SCAN", "program": "The DFT code, phono3py 4.13 and FourPhonon 1.3, with our own scripts for the force constants", "known_error": "In our tests near 300 K, some in PBEsol, crystals that were too anharmonic for this method or had imaginary modes came out at 0.3 to 4 times the measured value."}, "notes": ["The crystal is taken as perfectly ordered, and any mixing of its elements on one kind of site, as in a solid solution, would usually lower the conductivity, and greatly if their masses differ widely.", "Wavevectors q are in the reciprocal axes of the conventional cell.", "The remaining notes are on the crystal's structure and ground state.", "The gap of a halide in r²SCAN is typically 25 to 35% too narrow, by our tests."], "caution": "Some of these results are doubtful; see the notes after them.", "values": {"conductivity_W_per_m_K": null}, "structure": {"cell": {"a": 5.162, "c": 5.583}, "sites": [["Zn", "1a", 0, 0, 0], ["Ga", "1d", "1/3", "2/3", 0.5], ["Al", "1e", "2/3", "1/3", 0], ["F", "6l", 0.3644, 0.0572, 0.8156]], "relaxed_in": "r²SCAN", "starting_structure": "a calculated one from the Alexandria database"}, "ground_state": {"method": "r²SCAN", "program": "dft", "energy_above_hull_meV_per_atom": 118, "magnetic_order": "none"}, "notes_on_the_results": {"notes": ["The conductivity isn't settled, since at 300 K the calculated widths of its phonons are on average 13.6% of their frequencies, and we trust this perturbation theory only up to 8%. Without four-phonon scattering, whose calculated rates are unsure once they are so high, the mean width would be 6.2%. The fitted force constants give no imaginary phonon.", "The solution itself came to 0.86 W/(m K), as a mean over directions. That and the figures below may be far off, and count as no values. In our tests, crystals that were too anharmonic mostly came out at 0.4 to 0.9 times their measured conductivities, but CuI at 4 times. The force constants were fitted to the forces in 158 randomly displaced supercells, with Born charges found by perturbation theory with r²SCAN.", "By direction, the solution came to 1.08 W/(m K) in the plane of a and b, and 0.44 along c.", "The heat capacity is 2.41 MJ/(m³ K). In displacements as large as classical thermal motion's, the cubic forces are 19% of the harmonic ones. The strongest bonds set that figure, which says little of a loosely held atom. Over all the modes, most of which carry little heat, the phonons' widths are on average 13.6% of their frequencies, and would be 6.2% without four-phonon scattering. Four-phonon collisions make 31% of the scattering of those that carry the heat.", "Half of the heat is carried by phonons below 116 cm⁻¹, and nine tenths below 356, in a spectrum that reaches 644 and whose widest gap runs from 463 to 524. Half is carried by free paths of over 0.97 nm, in modes that hold 5.4% of the heat capacity. Half is carried by phonons that are faster than 1.8 km/s, and half by those that live longer than 0.55 ps. These medians follow whichever modes still carry the heat, so more scattering can raise them. Those figures are of the mean over directions. In the worst one, half of the heat is carried by modes that hold 2.4% of the heat capacity, and the carriers' velocities have a median component that way of 1.2 km/s, and their lifetimes a median of 0.55 ps. In the best, those are 2.9%, 1.5 km/s and 0.55 ps.", "By frequency, in steps of 100 cm⁻¹ from zero, the shares of the heat are 43, 36, 11, 4, 2 and 3%, with 2% above 600. By branch, counted from the lowest at each wavevector, the first 6 carry 9, 13, 9, 2, 5 and 7%, and the other 21 together 55%.", "These are the 8 modes with the largest shares of the heat on this mesh of 1,089 wavevectors, each with its number of equivalent wavevectors, its frequency, speed and lifetime, and their joint share: branch 3 at q = (1/11, 0, 0), ×6, 35 cm⁻¹, 5.0 km/s, 2.9 ps, 5.2%; branch 2 at q = (1/11, 0, 0), ×6, 16 cm⁻¹, 2.1 km/s, 7.8 ps, 2.4%; branch 1 at q = (1/11, 0, 1/9), ×12, 18 cm⁻¹, 2.1 km/s, 4.2 ps, 2.3%; branch 3 at q = (1/11, 0, 1/9), ×12, 39 cm⁻¹, 4.1 km/s, 0.98 ps, 2.0%; branch 1 at q = (1/11, 0, 0), ×6, 9 cm⁻¹, 1.3 km/s, 12 ps, 1.4%; branch 2 at q = (1/11, 1/11, 0), ×6, 27 cm⁻¹, 2.3 km/s, 4.6 ps, 1.3%; branch 2 at q = (1/11, 0, 4/9), ×12, 47 cm⁻¹, 2.6 km/s, 1.7 ps, 1.0%; branch 7 at q = (4/11, −1/11, 4/9), ×12, 117 cm⁻¹, 3.6 km/s, 0.78 ps, 0.8%. The modes nearest Γ also stand for the longer waves that the mesh misses, so their shares, and those of the lowest frequencies, depend on the mesh. The four-phonon rates are sampled at random, so the lifetime and share of a mode that is scattered mostly that way can be far off.", "It would be 36% higher without four-phonon scattering, the same with one isotope of each element, and the same by relaxation times. Tunnelling between modes gives 49% of it, or 0.42 W/(m K), which is left out of the shares of the heat above. Our own correction for the longest sound waves, which phono3py's mesh samples poorly, gives 3% of the conductivity. In grains of 100 nm, whose walls scatter every phonon, it is 0.85 W/(m K), or 99% as much. That includes 0.42 W/(m K) of tunnelling, which was calculated again with the walls' scattering added to the modes' widths. Of the heat in those grains, tunnelling aside, half is carried below 117 cm⁻¹ and nine tenths below 364, and the lowest three branches carry 30%. With tunnelling, the conductivity within such a grain is 1.06 W/(m K) along a, 1.06 along b and 0.43 along c. Tunnelling isn't calculated again for the mean values without four-phonon scattering and with one isotope of each element, but is held at 0.42 W/(m K).", "By the fitted force constants, the lowest optical mode at Γ is 43 cm⁻¹, moving the atoms mostly along c, with 70% of its kinetic energy on Ga and 26% on F; and the lowest mode of the waves that double the cell, at M, is 20 cm⁻¹, with 58% of its kinetic energy on Ga, 26% on F and 13% on Zn. Under 40 cm⁻¹ the fit can be off by tens of cm⁻¹, and can hide a weak instability. A mode can be low because its atoms are heavy, so these shares needn't show which atom is held most loosely.", "At 300 K its phonons are strongly damped. Heat then also shifts their frequencies, which is left out, and can change the value by a third or more.", "A separate calculation of its harmonic spectrum, by frozen waves, found no imaginary mode at its own wavevectors."]}, "run_times": {"this_property": ["Drawing of randomly displaced supercells: 1 s on 4 vCPUs (Intel Xeon).", "r²SCAN single point, 158 runs: from 8 s (27 atoms, 2×2×2 k-mesh) to 29 s (45 atoms, 9 k-points) on 4 vCPUs (AMD EPYC), summing to 45 min.", "r²SCAN single point, 4 runs (45 atoms, 12 k-points): 8 to 11 s each on 16 vCPUs (AMD EPYC), summing to 36 s.", "r²SCAN DFPT permittivity and Born charges with their ground state (9 atoms, 81 k-points, further k-points of its own for the field's response): 14 s on 4 vCPUs (AMD EPYC).", "phono3py and FourPhonon, phonon Boltzmann transport with three-phonon scattering and randomly sampled four-phonon processes, after a fit of force constants to given forces (9 atoms, 1,089 three-phonon q-points): 4.3 min on 16 vCPUs (Intel Xeon).", "Together these used 4.3 vCPU-hours."]}}